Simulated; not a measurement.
{"material": "amorphous SiO₂/largely crystalline HfO₂ with an oxide layer of 75% W and 25% Nb", "family": "dipole layers between amorphous silica and largely crystalline hafnia", "design": {"dopant": "W", "codopant": "Nb", "share": 25}, "added_cations_1e14_per_cm2": {"Nb": 1.81, "W": 5.44}, "method": "Learned potentials made this structure. NEP89 quenched the two films, and PET-MAD relaxed them, and then, with every mass set to 25 u, melted the middle of the stack at 5000 K, held it at 3200 K for 4.5 ps, cooled it to 1400 K in 9 ps and then to 100 K, and relaxed it. r²SCAN at 500 eV (PAW, Γ point, dipole correction) then relaxed it for up to 12 steps, towards 0.12 eV/Å. Atoms tagged 0 stayed where the potentials put them, and those tagged 2 moved as one body. The undoped stacks' and crystalline oxides' values were calculated beforehand in the DFT code, with the same PAW files. A threshold shift is the vacuum step of a blank, which is the same stack with a layer of HfO₂, less this stack's.", "check_against_measurements": "This method missed its check: for six elements, differences between mean shifts were 0.32 V off, where 0.25 was allowed and predicting no change gives 0.44. That supports a large change's direction, and not its size. The other quantities are unchecked. No measured shift was compared for Nb. No measured shift was compared for W.", "limits": "There is no silicon channel, gate metal or fixed charge, and the layer was put at the interface by hand. The potentials have no explicit long-range electrostatics. PET-MAD's energies favour large dipoles more than r²SCAN's do, so it probably exaggerates differences between layers. The slab's free faces can set its gap. The melt's height is fixed by an assumed volume for each oxide, which the added thickness mostly repeats.", "note": "This is one small glass. Its step scatters from glass to glass by 0.6 to 1.2 V, depending on the layer, so only the mean of many is a prediction. A state's shares are as the DFT code divides it among the atoms, and another division would give other shares.", "zero_of_the_shifts": "The blank only adds HfO₂ to HfO₂, which should shift nothing, yet its vacuum step lies 0.26 ± 0.05 V from that of the stack with no layer, for an unknown cause. So the zero of these shifts is unsure by about that much, and those from the blank were mostly more negative than the measured ones. This layer's mean shift is negative from the blank and positive from the stack with no layer, so the calculation doesn't show which way it moves a threshold.", "threshold_shift_of_all_cells_V": {"mean": -0.154, "standard_error": 0.077, "cells": 127, "mean_from_the_stack_with_no_layer": 0.11}, "r2SCAN": {"vacuum_step_hafnia_less_silica_eV": 0.334, "slab_gap_eV": 1.994, "highest_filled_state_shares": {"Si": 0.0, "O": 0.96, "Hf": 0.04, "W": 0.0, "Nb": 0.0}, "lowest_empty_state_shares": {"Si": 0.01, "O": 0.4, "Hf": 0.04, "W": 0.54, "Nb": 0.01}, "threshold_shift_V": -2.129, "largest_force_left_eV_per_angstrom": 0.104, "dopants": {"Nb": {"effective_coordination_number": 4.29, "oxygen_bond_angstrom": 1.877, "share_of_its_oxygens_on_Si": 0.0, "share_of_its_oxygens_on_Hf": 0.89}, "W": {"effective_coordination_number": 4.44, "oxygen_bond_angstrom": 1.826, "share_of_its_oxygens_on_Si": 0.15, "share_of_its_oxygens_on_Hf": 0.63}}, "Si_O_Si_bridges": 45, "oxygens_on_one_Si": 6, "O_O_bonds": 0}, "structure_from_the_learned_potentials": {"cell_angstrom": [10.5, 10.5, 30.0], "elements": "Si O O Si O O Si O O O O O O O O O O O Si Si O Si O O O O Si Si O O Si O O Si Si O Si O Si Si O O O O Si Si O O O O O O O Si Si O O O Si Si Si O O Si O O O Si O O O Si O O O O Hf O O O O Hf O O O O Hf O O O O O O Hf O Hf O O Hf O O O O Hf Hf Hf Hf Hf O Hf Hf Hf Hf O Hf Hf Hf O Hf O O O O Hf O Hf O O O O O O O O O O Hf O O Hf O Hf O O O O O O O W W O O O O W Nb O W Nb O W O O O O O O O O O O O O W", "tags": "0010011010001101100100001001101110110010011110000110110111001001011101011112112111121122221212222122122211212111212211221112211122121222112221121111111111111111111111111111111", "positions_angstrom": [[9.808, 4.388, 5.838], [6.827, 3.411, 7.632], [9.76, 6.88, 11.943], [0.954, 9.727, 6.286], [6.502, 7.398, 5.29], [4.899, 6.746, 9.702], [2.98, 4.49, 9.011], [2.878, 5.903, 8.194], [8.656, 7.5, 9.621], [0.759, 0.532, 5.3], [5.803, 4.938, 5.842], [9.678, 7.114, 7.293], [2.081, 9.192, 13.761], [4.271, 0.927, 11.431], [9.866, 4.404, 7.453], [3.077, 8.389, 9.005], [0.691, 1.628, 13.973], [4.779, 7.23, 7.127], [6.358, 0.833, 6.274], [7.455, 1.008, 10.265], [8.28, 4.0, 5.444], [10.03, 7.358, 5.73], [0.396, 3.266, 5.345], [7.738, 0.859, 7.172], [6.169, 4.281, 10.089], [0.888, 8.255, 5.604], [6.811, 3.658, 6.035], [10.04, 7.033, 10.352], [2.266, 9.899, 11.001], [4.859, 0.7, 6.99], [0.01, 4.28, 8.918], [3.069, 7.361, 11.463], [2.051, 1.163, 18.464], [3.263, 0.778, 7.424], [5.831, 3.264, 8.889], [5.362, 5.772, 12.052], [3.914, 7.117, 8.47], [10.159, 9.804, 7.308], [5.432, 0.029, 12.126], [6.037, 6.415, 6.485], [4.265, 3.652, 8.451], [8.116, 1.961, 11.417], [6.266, 1.795, 9.457], [1.552, 3.738, 8.872], [4.161, 6.173, 11.031], [0.844, 1.93, 6.15], [7.196, 6.24, 7.643], [6.655, 10.052, 5.292], [10.175, 5.834, 5.164], [1.823, 1.912, 11.416], [0.086, 5.685, 9.698], [2.39, 1.992, 6.713], [0.734, 8.089, 10.187], [2.852, 0.864, 10.67], [7.415, 8.677, 5.687], [8.445, 6.438, 14.32], [9.538, 3.41, 9.884], [3.082, 1.003, 9.058], [9.21, 0.554, 7.819], [8.287, 7.394, 8.062], [1.219, 2.626, 12.764], [6.299, 2.237, 5.429], [8.869, 8.301, 5.042], [2.279, 8.416, 10.422], [10.222, 1.77, 7.35], [7.934, 4.508, 11.915], [5.673, 3.253, 12.526], [6.309, 4.475, 11.68], [7.6, 8.695, 7.329], [8.739, 0.47, 9.385], [2.43, 9.941, 6.954], [8.971, 3.331, 11.399], [0.132, 7.716, 14.927], [8.968, 0.764, 14.816], [9.588, 7.653, 20.595], [6.278, 8.929, 24.946], [3.436, 1.006, 19.954], [4.278, 8.801, 15.416], [2.78, 8.932, 24.948], [10.112, 2.166, 16.852], [9.739, 9.404, 13.053], [8.221, 6.052, 20.846], [6.319, 5.012, 21.251], [4.525, 6.526, 22.944], [9.891, 5.005, 21.355], [2.839, 5.015, 21.38], [4.523, 2.528, 24.52], [9.776, 6.49, 24.905], [1.026, 9.251, 23.135], [2.776, 3.677, 24.958], [7.303, 2.783, 14.808], [6.274, 1.236, 24.891], [8.718, 4.446, 15.962], [2.777, 10.366, 23.415], [1.019, 1.281, 22.935], [6.278, 10.367, 23.418], [4.522, 1.276, 22.934], [2.607, 3.107, 16.355], [9.778, 10.37, 23.421], [9.778, 8.934, 24.953], [6.362, 9.887, 19.43], [4.528, 9.249, 23.129], [8.027, 1.28, 22.939], [4.528, 7.782, 24.525], [8.547, 9.378, 19.927], [4.555, 4.01, 20.834], [1.024, 2.528, 24.525], [9.51, 2.665, 15.134], [6.271, 3.677, 24.948], [2.763, 4.704, 15.07], [6.033, 8.001, 18.502], [10.435, 1.186, 18.584], [8.029, 7.783, 24.526], [7.628, 8.924, 14.628], [6.275, 5.117, 23.424], [2.775, 5.118, 23.43], [1.076, 3.969, 20.789], [1.492, 4.918, 19.077], [1.027, 7.785, 24.53], [9.775, 1.238, 24.896], [6.923, 0.659, 16.622], [2.536, 10.085, 21.046], [7.172, 7.605, 20.029], [9.777, 5.12, 23.431], [8.03, 6.529, 22.943], [0.381, 10.122, 14.674], [9.508, 6.561, 17.173], [5.29, 2.14, 20.129], [8.027, 4.003, 23.138], [8.031, 9.251, 23.133], [0.106, 2.465, 19.98], [2.777, 6.49, 24.901], [9.706, 10.092, 21.359], [2.772, 1.235, 24.886], [1.026, 4.004, 23.143], [6.28, 6.487, 24.896], [6.447, 1.3, 18.607], [2.638, 5.989, 16.859], [4.522, 4.0, 23.133], [8.025, 2.531, 24.525], [9.774, 3.68, 24.957], [0.865, 8.767, 20.757], [2.82, 2.669, 20.706], [1.023, 6.531, 22.947], [8.439, 4.954, 19.159], [3.28, 4.872, 10.584], [4.716, 4.033, 14.83], [4.168, 4.984, 19.114], [6.47, 6.224, 17.504], [8.074, 9.902, 16.049], [9.883, 6.195, 15.527], [2.238, 3.684, 13.405], [4.465, 0.828, 18.047], [7.343, 8.034, 12.111], [6.72, 3.208, 17.818], [3.621, 8.324, 13.917], [7.622, 4.793, 17.556], [5.934, 0.861, 13.406], [5.656, 2.543, 14.279], [3.088, 1.362, 16.704], [8.435, 0.792, 18.979], [8.694, 7.914, 13.117], [1.933, 0.19, 15.916], [4.551, 1.539, 15.402], [0.024, 9.658, 19.114], [9.867, 9.744, 16.446], [1.85, 7.419, 19.631], [10.214, 3.326, 12.467], [3.301, 6.548, 14.14], [4.8, 9.102, 12.661], [7.631, 8.734, 17.397], [4.141, 7.564, 18.602], [0.613, 4.862, 15.182], [6.643, 10.344, 11.056], [2.814, 6.152, 18.639]]}, "structure_after_r2SCAN": {"cell_angstrom": [10.5, 10.5, 30.0], "elements": "Si O O Si O O Si O O O O O O O O O O O Si Si O Si O O O O Si Si O O Si O O Si Si O Si O Si Si O O O O Si Si O O O O O O O Si Si O O O Si Si Si O O Si O O O Si O O O Si O O O O Hf O O O O Hf O O O O Hf O O O O O O Hf O Hf O O Hf O O O O Hf Hf Hf Hf Hf O Hf Hf Hf Hf O Hf Hf Hf O Hf O O O O Hf O Hf O O O O O O O O O O Hf O O Hf O Hf O O O O O O O W W O O O O W Nb O W Nb O W O O O O O O O O O O O O W", "tags": "0010011010001101100100001001101110110010011110000110110111001001011101011112112111121122221212222122122211212111212211221112211122121222112221121111111111111111111111111111111", "positions_angstrom": [[9.808, 4.388, 5.838], [6.827, 3.411, 7.632], [9.851, 6.856, 11.93], [0.954, 9.727, 6.286], [6.502, 7.398, 5.29], [4.908, 6.727, 9.685], [2.985, 4.491, 9.013], [2.878, 5.903, 8.194], [8.673, 7.495, 9.617], [0.759, 0.532, 5.3], [5.803, 4.938, 5.842], [9.678, 7.114, 7.293], [2.213, 9.094, 13.718], [4.324, 0.87, 11.407], [9.866, 4.404, 7.453], [3.099, 8.399, 8.998], [0.77, 1.605, 13.906], [4.779, 7.23, 7.127], [6.358, 0.833, 6.274], [7.497, 1.014, 10.269], [8.28, 4.0, 5.444], [10.03, 7.358, 5.73], [0.396, 3.266, 5.345], [7.738, 0.859, 7.172], [6.198, 4.307, 10.064], [0.888, 8.255, 5.604], [6.811, 3.658, 6.035], [10.066, 7.03, 10.342], [2.286, 9.888, 10.993], [4.859, 0.7, 6.99], [0.025, 4.275, 8.911], [3.092, 7.343, 11.434], [2.268, 1.037, 18.38], [3.263, 0.778, 7.424], [5.839, 3.271, 8.897], [5.407, 5.757, 12.029], [3.914, 7.117, 8.47], [10.159, 9.804, 7.308], [5.507, -0.02, 12.079], [6.037, 6.415, 6.485], [4.265, 3.652, 8.451], [8.188, 1.944, 11.419], [6.3, 1.814, 9.475], [1.565, 3.735, 8.85], [4.192, 6.154, 11.026], [0.844, 1.93, 6.15], [7.196, 6.24, 7.643], [6.655, 10.052, 5.292], [10.175, 5.834, 5.164], [1.89, 1.911, 11.366], [0.1, 5.682, 9.677], [2.39, 1.992, 6.713], [0.756, 8.087, 10.141], [2.901, 0.838, 10.66], [7.415, 8.677, 5.687], [8.63, 6.314, 14.32], [9.569, 3.381, 9.857], [3.112, 0.992, 9.047], [9.21, 0.554, 7.819], [8.287, 7.394, 8.062], [1.311, 2.624, 12.724], [6.299, 2.237, 5.429], [8.869, 8.301, 5.042], [2.296, 8.407, 10.416], [10.222, 1.77, 7.35], [8.004, 4.512, 11.86], [5.793, 3.212, 12.48], [6.371, 4.468, 11.66], [7.6, 8.695, 7.329], [8.766, 0.468, 9.377], [2.43, 9.941, 6.954], [9.038, 3.322, 11.387], [0.273, 7.638, 14.797], [9.124, 0.669, 14.899], [9.74, 7.485, 20.424], [6.453, 8.753, 24.789], [3.662, 0.866, 19.906], [4.422, 8.75, 15.37], [2.955, 8.756, 24.791], [10.351, 2.092, 16.811], [9.855, 9.385, 13.072], [8.387, 5.902, 20.715], [6.5, 4.858, 21.098], [4.7, 6.35, 22.787], [10.048, 4.832, 21.178], [3.008, 4.888, 21.21], [4.698, 2.352, 24.363], [9.951, 6.314, 24.748], [1.202, 9.075, 22.978], [2.951, 3.501, 24.801], [7.493, 2.719, 14.765], [6.449, 1.059, 24.734], [8.918, 4.391, 15.95], [2.952, 10.19, 23.258], [1.194, 1.104, 22.778], [6.454, 10.19, 23.261], [4.697, 1.1, 22.777], [2.85, 3.049, 16.315], [9.953, 10.194, 23.264], [9.953, 8.758, 24.796], [6.518, 9.792, 19.377], [4.702, 9.073, 22.972], [8.202, 1.103, 22.782], [4.703, 7.606, 24.368], [8.724, 9.182, 19.768], [4.735, 3.888, 20.707], [1.199, 2.352, 24.368], [9.68, 2.596, 15.142], [6.446, 3.501, 24.791], [2.951, 4.636, 15.042], [6.188, 7.926, 18.433], [10.645, 1.008, 18.519], [8.204, 7.606, 24.368], [7.896, 8.742, 14.822], [6.45, 4.941, 23.267], [2.95, 4.942, 23.273], [1.251, 3.811, 20.673], [1.678, 4.728, 18.927], [1.202, 7.608, 24.373], [9.95, 1.062, 24.738], [7.038, 0.433, 16.612], [2.728, 9.921, 20.921], [7.288, 7.452, 19.937], [9.952, 4.944, 23.274], [8.205, 6.352, 22.786], [0.572, 10.082, 14.656], [9.86, 6.518, 17.137], [5.502, 2.026, 20.066], [8.202, 3.826, 22.981], [8.206, 9.075, 22.976], [0.304, 2.283, 19.903], [2.952, 6.313, 24.744], [9.9, 9.921, 21.204], [2.948, 1.059, 24.729], [1.201, 3.828, 22.986], [6.455, 6.31, 24.738], [6.647, 1.21, 18.567], [2.8, 5.923, 16.757], [4.697, 3.823, 22.976], [8.2, 2.355, 24.368], [9.949, 3.503, 24.8], [1.041, 8.617, 20.666], [3.005, 2.525, 20.598], [1.198, 6.355, 22.79], [8.521, 4.841, 18.972], [3.296, 4.86, 10.58], [4.907, 3.996, 14.78], [4.346, 4.804, 18.954], [6.643, 6.227, 17.3], [8.357, 9.812, 16.162], [10.112, 6.107, 15.496], [2.386, 3.623, 13.358], [4.674, 0.718, 17.989], [7.472, 8.047, 12.267], [6.778, 3.088, 17.65], [3.766, 8.256, 13.878], [7.659, 4.69, 17.414], [6.036, 0.815, 13.338], [5.831, 2.49, 14.254], [3.293, 1.3, 16.691], [8.634, 0.665, 18.818], [8.868, 7.861, 13.202], [2.194, 0.184, 15.758], [4.815, 1.512, 15.42], [0.266, 9.501, 19.009], [10.21, 9.721, 16.459], [2.004, 7.25, 19.512], [10.316, 3.335, 12.41], [3.472, 6.48, 14.066], [4.898, 9.04, 12.584], [8.092, 8.681, 17.606], [4.346, 7.39, 18.59], [0.796, 4.739, 15.115], [6.7, 10.304, 10.99], [2.975, 5.995, 18.558]]}, "run_times": ["melt and quench of 2 cells with the learned potential PET-MAD, 64 runs (175 atoms): 2,221 to 6,387 s each on 4 vCPUs (AMD EPYC, Intel Xeon).", "r²SCAN relaxation, 128 runs (175 atoms): 112 to 1,471 s each on 16 vCPUs (AMD EPYC, Intel Xeon).", "HSE06 single point, 4 runs (175 atoms): 628 to 1,194 s each on 16 vCPUs (AMD EPYC, Intel Xeon)."]}